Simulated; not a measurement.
{"formula": "Pd7Cu4Zn", "space_group": "P-3m1", "property": "Bader charges", "method": {"name": "r²SCAN, with Bader's analysis of the density", "program": "our DFT code", "known_error": "In our tests on over 100 crystals, our DFT code's and VASP's mean charges of an element differed by 0.01 e in the median, and by about 0.3 e at most, in perchlorates, where our DFT code's match a calculation with all the electrons."}, "notes": ["Sites are numbered by element in the order of the structure's list, and are given only where an element's atoms differ by 0.05 e or more.", "A Bader charge is not an oxidation state: in a salt it's usually smaller, and in an alloy it also counts how the atoms share the space.", "Our own script averages the atoms' charges, and gives any maximum of the density on a bond between two like atoms of a non-metal or metalloid to those atoms.", "Electrons between the atoms, as in an electride, count as an atom's unless the density has a maximum there."], "values": {"mean_charges_e": {"Pd": -0.22, "Cu": 0.24, "Zn": 0.54}, "charges_of_unlike_sites_e": {"Pd1": -0.18, "Pd2": -0.21, "Pd3": -0.18, "Pd4": -0.28}, "mean_basin_volumes_Å3": {"Pd": 15.6, "Cu": 11.1, "Zn": 10.6}}, "structure": {"cell": {"a": 4.262, "c": 10.44}, "sites": [["Pd", "1a", 0, 0, 0], ["Pd", "2c", 0, 0, 0.2611], ["Pd", "2d", "1/3", "2/3", 0.1532], ["Pd", "2d", "1/3", "2/3", 0.4194], ["Cu", "2d", "1/3", "2/3", 0.6713], ["Cu", "2d", "1/3", "2/3", 0.9084], ["Zn", "1b", 0, 0, 0.5]], "relaxed_in": "r²SCAN", "starting_structure": "a calculated one from the Alexandria database"}, "ground_state": {"method": "r²SCAN", "program": "our DFT code", "energy_above_hull_meV_per_atom": 40, "magnetic_order": "none"}, "run_times": {"this_property": ["Our DFT code, r²SCAN single point with Bader charges (12 atoms, 576 k-points): 66 s on 4 vCPUs (Intel Xeon)."]}}